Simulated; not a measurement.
{"formula": "IrSn4", "space_group": "P3_121", "property": "surface energy and work function", "of": {"face": "(1 0 -1 0)", "terminations": ["Sn, with Ir at 0.30 Å beneath it as cut", "Sn, with Sn at 0.89 Å and IrSn2 at 1.39 Å beneath it as cut"]}, "method": {"name": "r²SCAN on a slab", "program": "dft", "known_error": "In our r²SCAN tests, work functions were 0.2 eV too low on average and up to 0.7 (37 faces of 16 crystals), and five elements' mean surface energies within 21% of measurement; compounds' are untested."}, "notes": ["The surface stress is rough: in our test on one face of a metal, it went from 0.8 to 1.9 N/m with the mesh and the thickness.", "The cut parts a slightly buckled plane of atoms, and a face that ends in the whole plane can have very different values.", "The cut breaks 18.6 Sn–Sn (3.12 to 3.37 Å) and 10.2 Ir–Sn (2.76 to 2.86 Å) bonds per nm², for the two new faces together.", "The slab's two sides differ, so its energy and stress are their means, and any pair of numbers is in the order of the terminations.", "The slab is bare and stoichiometric. A learned potential (PET-OMat) chose its cut and starting positions, from which r²SCAN relaxed it, with its middle held. A reconstruction may have been missed, and no other thickness was tried.", "The values leave out spin–orbit coupling.", "The remaining notes are on the crystal's structure and ground state.", "r²SCAN puts grey tin, the reference for Sn, about 0.1 eV per atom too far below white tin, the metal (against the real difference in Mehl et al., arXiv:2010.07168). So a metal's formation energy can be about 0.1 eV too high for each Sn atom, as our fit to measured intermetallics also finds, with a wide scatter. That changes its energy above the hull only where elemental Sn is a competing phase."], "caution": "Some of these results are doubtful; see the notes after them.", "values": {"mean_surface_energy_J_per_m2": 0.84, "work_function_eV": [4.36, 4.31], "mean_tensile_surface_stress_averaged_over_directions_N_per_m": 0.7, "outer_atoms_move_out_from_slab_middle_A": [{"Sn": -0.16}, {"Sn": -0.06}]}, "structure": {"cell": {"a": 6.848, "c": 8.618}, "sites": [["Ir", "3a", 0.3117, 0, "1/3"], ["Sn", "3b", 0.0842, 0, "5/6"], ["Sn", "3b", 0.629, 0, "5/6"], ["Sn", "6c", 0.234, 0.4951, 0.9345]], "relaxed_in": "r²SCAN", "starting_structure": "a calculated one from the Materials Cloud three-dimensional crystals database, as copied in the data set Massive Atomic Diversity", "slab": {"atoms": 30, "thickness_A": 11.9, "surface_cell": {"a": 6.85, "b": 8.62, "gamma": 90.0}}}, "ground_state": {"method": "r²SCAN", "program": "dft", "energy_above_hull_meV_per_atom": 13, "magnetic_order": "none"}, "notes_on_the_results": {"notes": ["Relaxing moves Sn atoms by up to 1.1 Å, so the values are of a face that has rearranged, and may no longer end as it was cut.", "Another cut of this face gives 0.9 J/m², as the mean of its two sides.", "Another cut of this face gives 0.86 J/m²."]}, "run_times": {"this_property": ["The learned potential PET-OMat, first guess at the structure, which DFT may not use (15 atoms): 7 s on 4 vCPUs (AMD EPYC).", "The learned potential PET-OMat, screening and relaxations of candidate slabs, 3 runs (at most 112 atoms): from 63 s (1 face) to 4.3 min (12 faces) on 16 vCPUs, summing to 6.5 min.", "r²SCAN relaxation in a fixed cell, 7 runs (cell with vacuum): from 7.5 min (30 atoms, 36 k-points, 8 steps) to 56 min (60 atoms, 24 k-points, 9 steps) on 16 vCPUs, summing to 3.1 h.", "r²SCAN single point, 11 runs: from 18 s (15 atoms, 8×8×8 k-mesh) to 9.1 min (60 atoms, 40 k-points, cell with vacuum) on 16 vCPUs, summing to 41 min.", "Together these used 62 vCPU-hours.", "These runs were for 7 cuts of its faces together."]}}